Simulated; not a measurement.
{"formula": "FeCO3", "space_group": "R-3c", "property": "how the gap and the moments change with volume and pressure", "method": {"name": "a calculation under pressure, starting from the crystal as relaxed in vdW-DF3-opt2", "program": "VASP 6.6.1", "run_in": "vdW-DF3-opt2", "as_run": ["VASP calculated the response to pressure, in vdW-DF3-opt2."], "in_general": "The crystal is held at 2% less and more volume, or 1% if its gap is narrow, with its shape and atoms relaxed, in the ground state's own method and magnetic order. The gap is that method's own, and not a hybrid's. No slope counts where the two sides differ widely, as when another band edge or spin state takes over. Our DFT code or VASP gives each cell's forces, stress, moments and levels. Our DFT code relaxes the atoms, and our own scripts do so for VASP, whose stress they correct for its cutoff. They also choose the cells and take differences."}, "notes": ["These calculations were built for searches that have targets. A number that is said to meet or count for no target, or not to be judged, is one that we don't rely on."], "structure": {"cell": {"a": 4.682, "c": 15.065}, "sites": [["Fe", "6b", 0, 0, 0], ["C", "6a", 0, 0, 0.25], ["O", "18e", 0.2767, 0, 0.25]], "relaxed_in": "vdW-DF3-opt2", "starting_structure": "a measured one from the Crystallography Open Database"}, "values": {"gap's_slope_with_the_logarithm_of_the_volume_in_eV": null, "gap's_slope_with_pressure_in_meV_per_GPa": null, "least_direct_gap's_slope_with_the_logarithm_of_the_volume_in_eV": null, "growth_of_the_moments_for_1%_more_volume_in_%": null, "bulk_modulus_under_hydrostatic_pressure_in_GPa": null}, "notes_on_the_results": {"notes": ["VASP calculated the response to pressure, in vdW-DF3-opt2.", "Under pressure: the cell's shape doesn't follow smoothly, so the numbers that follow may be far off, and don't count as results. With 1% less and more volume (steps of 0.01 in ln V), and the shape and atoms relaxed, in the same magnetic order, the pressure changes by +1.30 and −1.22 GPa, which is a bulk modulus of 126 GPa. Each 1% of volume changes a by −0.06% and c by 0.61%. The vdW-DF3-opt2 gap changes by +33 meV when squeezed and by +12 meV when stretched. Those make no single slope, as the top of the valence bands moves to another k-point when squeezed. The squeezed side alone gives a dE/d ln V of −3.28 eV and the stretched side 1.24, and neither counts for a target. The least direct gap changes by +7 meV when squeezed and by +12 meV when stretched. Those make no single slope. The squeezed side alone gives a dE/d ln V of −0.73 eV and the stretched side 1.16, and neither counts for a target. The integral of the spin density's size, which is 0.76 μB per atom, changes by −0.07% when squeezed and by +0.07% when stretched, so d ln m/d ln V is 0.07."]}, "run_times": {"this_calculation": ["The learned potential PET-OMat, finite-difference Hessian to precondition DFT's relaxation, 9 runs (20 atoms): 9 to 12 s each on 4 vCPUs (Intel Xeon), summing to 93 s.", "VASP, vdW-DF3-opt2 relaxation in a fixed cell, 9 runs (20 atoms, 200 k-points, spin-polarised): from 22 min (2 steps) to 2.9 h (6 steps) on 32 vCPUs, summing to 9.9 h.", "VASP, vdW-DF3-opt2 single point with band energies, 3 runs (20 atoms, 200 k-points, spin-polarised): from 20 min (bands at 194 k-points) to 25 min (bands at 180 k-points) on 32 vCPUs, summing to 68 min.", "Together these used 353 vCPU-hours."]}}